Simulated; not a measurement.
{"formula": "La5Sc4Ga4", "space_group": "I4/m", "property": "electric field gradients and quadrupole couplings", "method": {"name": "r²SCAN", "program": "dft", "known_error": "In our tests on 74 crystals, none a known magnet or with a U, 83 quadrupole couplings lay typically 10% from the measured ones, but small ones can be far off, and in four salts with nearly degenerate d orbitals Fe's Mössbauer splittings were mostly 1.6 to 3 times too large."}, "notes": ["The gradients are for atoms at rest. Vzz is the tensor's principal value of largest size. A coupling is the size of eQVzz/h, for the isotope's tabulated quadrupole moment Q (Stone, IAEA, INDC(NDS)-0833, 2021). A site's number counts its element's sites in the structure's order.", "The gradients are those of the magnetic state, whose order, uneven filling of the orbitals or slight distortion can give a site a gradient or an asymmetry that the structure's symmetry forbids. Where it makes a site's atoms differ, the largest is given. An NQR line leaves out the hyperfine field of that order, which would split it.", "The remaining notes are on the crystal's structure and ground state.", "r²SCAN can give a metal moments that are too large, or that the real one lacks, and can choose the wrong order."], "caution": "Some of these results are doubtful; see the notes after them.", "structure": {"cell": {"a": 12.571, "c": 4.575}, "sites": [["La", "2a", 0, 0, 0], ["La", "8h", 0.2965, 0.3664, 0], ["Sc", "8h", 0.1043, 0.5788, 0], ["Ga", "8h", 0.0569, 0.2587, 0]], "relaxed_in": "r²SCAN", "starting_structure": "a calculated one from the Alexandria database"}, "values": {"sites": {"La1": {"Vzz_1e21_V_per_m2": 8.12, "asymmetry": 0.0, "isotope": "139La", "quadrupole_coupling_size_MHz": 40.4, "highest_NQR_line_MHz": 8.67}, "La2": {"Vzz_1e21_V_per_m2": 11.3, "asymmetry": 0.64, "isotope": "139La", "quadrupole_coupling_size_MHz": 56.1, "highest_NQR_line_MHz": 11.5}, "Sc": {"Vzz_1e21_V_per_m2": 2.07, "asymmetry": 0.42, "isotope": "45Sc", "quadrupole_coupling_size_MHz": 11.0, "highest_NQR_line_MHz": 2.32}, "Ga": {"Vzz_1e21_V_per_m2": 3.58, "asymmetry": 0.15, "Vzz_axis": "at right angles to c", "isotope": "69Ga", "quadrupole_coupling_size_MHz": 14.8, "highest_NQR_line_MHz": 7.42}}}, "ground_state": {"method": "r²SCAN", "program": "dft", "energy_above_hull_meV_per_atom": 51, "magnetic_order": "ferromagnetic", "kind_of_order_is_decided_in_this_method": false}, "notes_on_the_results": {"notes": ["Among the atoms of Ga, Vzz lies along 2 different directions.", "By Löwdin's projections, Ga's p orbital along the axis of Vzz holds 0.88 electrons, and the two across it 0.93 each on average. These counts move charge from anions to cations, so they compare only between sites with like neighbours, and to about 0.03 electron. In our tests an imbalance of under 0.2 electron followed the gradient poorly.", "At La1, La2 and Sc, a coarser mesh of k-points may change the gradient by up to a quarter, or by 0.04 × 10²¹ V/m² where it is small.", "The remaining notes are on the crystal's structure and ground state.", "The magnetic order is undecided, since the lowest states are too close to rank with confidence."]}, "run_times": {"this_property": ["r²SCAN single point with electric field gradients, 2 runs (13 atoms, spin-polarised): 59 s (324 k-points) and 1.9 min (648 k-points) on 16 vCPUs (AMD EPYC).", "r²SCAN single point (13 atoms, 324 k-points, spin-polarised): 57 s on 16 vCPUs (AMD EPYC).", "Together these used 62 vCPU-minutes."]}}